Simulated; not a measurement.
{"formula": "La2SiO4Se", "space_group": "Pbcm", "property": "effective masses", "method": {"name": "r²SCAN without spin–orbit coupling or phonons, as the bare bands' conductivity masses, averaged over each edge's carriers at 300 K", "program": "The DFT code and BoltzTraP2 26.3.1"}, "notes": ["A carrier's mass is the harmonic mean over directions.", "The distance to the next band is the least at one k-point, among the states within 0.1 eV of the edge.", "A density-of-states mass gives the effective density of states at 300 K, and can lie under the conductivity mass where a band isn't parabolic.", "Values are capped at 50 mₑ. A heavier mass is only rough, and the interpolation's noise can make it far too light.", "Coordinates of k are in the reciprocal axes of the conventional cell.", "The remaining notes are on the crystal's structure and ground state.", "The gap in r²SCAN is typically 20 to 30% too narrow, by our tests."], "caution": "Some of these results are doubtful; see the notes after them.", "structure": {"cell": {"a": 6.303, "b": 7.346, "c": 11.221}, "sites": [["La", "4c", 0.1067, 0.25, 0], ["La", "4d", 0.3754, 0.5381, 0.25], ["Si", "4c", 0.6114, 0.25, 0], ["O", "8e", 0.2341, 0.5789, 0.0325], ["O", "8e", 0.4529, 0.2313, 0.6154], ["Se", "4d", 0.0803, 0.8989, 0.25]], "relaxed_in": "r²SCAN", "starting_structure": "a calculated one from the Materials Project"}, "values": {"electron_mass_mₑ": 6.7, "electron_masses_by_direction_mₑ": {"along a": 4.9, "along b": 6.5, "along c": 11}, "electron_density_of_states_mass_mₑ": 4.5, "effective_density_of_conduction_states_at_300_K_per_cm3": 2.4e+20, "conduction_bottom_at": "zone-boundary point k = (0.5, 0, 0)", "distance_to_the_next_conduction_band_eV": 0.0, "hole_mass_mₑ": 1.1, "hole_masses_by_direction_mₑ": {"along b": 0.37, "along a": 9.8, "along c": "over 50"}, "hole_density_of_states_mass_mₑ": 4.7, "effective_density_of_valence_states_at_300_K_per_cm3": 2.6e+20, "valence_top_at": "Γ", "distance_to_the_next_valence_band_eV": 0.0}, "ground_state": {"method": "r²SCAN", "program": "dft", "energy_above_hull_meV_per_atom": 0, "magnetic_order": "none"}, "notes_on_the_results": {"notes": ["Holes, whose edge lies at Γ: 0.37 mₑ along b, 9.80 along a and 60 along c, with a harmonic mean of 1.08. Their density-of-states mass, with all bands and valleys, is 4.72 mₑ. At the edge's own wavevector, the next band lies 0.03 eV lower. Among the states within 0.1 eV of the edge, that vertical distance falls to zero."], "on_the_method": {"known_error": "We have no test on bands as narrow as its electrons', whose masses depend strongly on the functional, and whose real carriers often hop as small polarons, while in our tests the holes' masses of nine semiconductors were 13% off HSE06's."}}, "run_times": {"this_property": ["r²SCAN single point with band energies, 5 runs (32 atoms, 16 k-points): from 17 s (bands at 28 k-points) to 89 s (bands at 320 k-points) on 16 vCPUs (AMD EPYC), summing to 4.8 min.", "r²SCAN single point with band energies (32 atoms, 16 k-points, bands at 1 k-point): 22 s on 4 vCPUs (AMD EPYC).", "BoltzTraP2, band interpolation and Boltzmann transport (32 atoms, 34 bands, 356 irreducible k-points): 7 s on 4 vCPUs (AMD EPYC).", "Together these used 78 vCPU-minutes."]}}